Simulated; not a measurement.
{"formula": "Mg3CdS4", "space_group": "P-43m", "property": "band gap", "method": {"name": "HSE06, without phonons or spin–orbit coupling, but for the values that name the coupling", "program": "dft", "known_error": "In our tests on 150 semiconductors to which it gave 1 to 4 eV, HSE06 missed the measured gap by 0.3 eV on average, and was up to about 1 eV too narrow in ionic ones."}, "structure": {"cell": {"a": 5.714}, "sites": [["Mg", "3c", 0, 0.5, 0.5], ["Cd", "1a", 0, 0, 0], ["S", "4e", 0.2568, 0.2568, 0.2568]], "relaxed_in": "r²SCAN", "starting_structure": "a calculated one, made by putting other elements into a structure from the Materials Project or the Crystallography Open Database and relaxing it with the learned potential PET-OMat"}, "values": {"band_gap_eV": 3.77, "gap_type": "direct", "valence_top_at": "Γ", "conduction_bottom_at": "Γ", "least_direct_gap_eV": 3.77, "band_gap_with_spin_orbit_eV": 3.75}, "ground_state": {"method": "r²SCAN", "program": "dft", "energy_above_hull_meV_per_atom": 24, "band_gap_eV": 3.28, "magnetic_order": "none"}, "notes_on_the_results": {"notes": ["The gap with spin–orbit coupling is HSE06's, less the 0.02 eV that the coupling takes from the gap in r²SCAN on this structure."]}, "run_times": {"this_property": ["HSE06 single point with band energies (8 atoms, 32 k-points, bands at 1 k-point): 7 s on 16 vCPUs (AMD EPYC).", "r²SCAN+SOC single point with band energies (8 atoms, 54 k-points, with a search for the band edges): 24 s on 16 vCPUs (AMD EPYC).", "Together these used 8.3 vCPU-minutes.", "Of these, the runs added for a study of the band edges with spin–orbit coupling used 6.4 vCPU-minutes."]}}